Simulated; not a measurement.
{"series": "Loss of CO from MCp(CO)(NMe3) as a neutral molecule, in the gas", "what_changes": "the central atom, M", "about": "These values are gathered from the members' own records, and the series may have further members that aren't given here. A pair of members is compared in the methods that have both. The methods disagree on it if two put it in opposite orders, each by more than any stated margin, and it's otherwise too close to tell if one is within that margin. Signs are counted likewise. A percentage is null where the mean size is within the margin. Agreement between methods doesn't show that they're right.", "quantities": [{"quantity": "the reaction's enthalpy at 298 K, in kJ/mol", "methods_and_checks": ["Single points, in Gaussian bases, on PBE0-D3(BJ) structures, with shared vibrational and spin–orbit terms. CCSD(T) is in a triple-zeta basis, with MP2's correction to quadruple zeta. A member may never have been made. The check that follows covers only the members that are marked as within it. On 25 measured binding enthalpies of neutral ligands (mostly CO on transition metals, and amines and ethers on group 13), ωB97M-V is off by a mean of 13 kJ/mol (12%), and misses the marks that were set beforehand."], "members": [{"member": "CoCp(CO)(NMe3)", "note": "It's within the check. The methods disagree on the spin of CoCp(CO)(NMe3): the singlet is lower in r²SCAN-D4 and ωB97M(2). Every value is for the triplet.", "ωB97M-V": 101.4, "PBE0-D3(BJ)": 129.7, "r²SCAN-D4": 161.8, "ωB97M(2)": 129.5, "CCSD(T)": 114.8}, {"member": "RhCp(CO)(NMe3)", "note": "ωB97M-V's reaction energy is 26 kJ/mol below CCSD(T)'s 236 (both electronic), so the main value is unsure.", "ωB97M-V": 200.2, "PBE0-D3(BJ)": 227.8, "r²SCAN-D4": 249.3, "ωB97M(2)": 238.0, "CCSD(T)": 226.0}, {"member": "IrCp(CO)(NMe3)", "note": "In PBE0-D3(BJ), IrCp(NMe3) has a rearranged form, with 1 C–H bond broken, that is about 161 kJ/mol lower. The values are for the intact form.", "ωB97M-V": 262.6, "PBE0-D3(BJ)": 292.9, "r²SCAN-D4": 301.3, "ωB97M(2)": 290.5, "CCSD(T)": 276.6}], "agreement": {"margin": 4.0, "all methods": {"on_each_member's_sign": {"agree": 3, "disagree": 0}, "on_each_pair's_order": {"agree": 3, "disagree": 0}}, "PBE0-D3(BJ) against ωB97M-V": {"on_each_member's_sign": {"agree": 3, "disagree": 0}, "on_each_pair's_order": {"agree": 3, "disagree": 0}, "mean_difference": 28.7, "mean_absolute_difference_as_percent_of_the_mean_size": 15.3, "mean_absolute_difference_in_changes_between_members_as_percent_of_their_mean_size": 1.7}, "r²SCAN-D4 against ωB97M-V": {"on_each_member's_sign": {"agree": 3, "disagree": 0}, "on_each_pair's_order": {"agree": 3, "disagree": 0}, "mean_difference": 49.4, "mean_absolute_difference_as_percent_of_the_mean_size": 26.3, "mean_absolute_difference_in_changes_between_members_as_percent_of_their_mean_size": 13.5}, "ωB97M(2) against ωB97M-V": {"on_each_member's_sign": {"agree": 3, "disagree": 0}, "on_each_pair's_order": {"agree": 3, "disagree": 0}, "mean_difference": 31.3, "mean_absolute_difference_as_percent_of_the_mean_size": 16.6, "mean_absolute_difference_in_changes_between_members_as_percent_of_their_mean_size": 6.1}, "CCSD(T) against ωB97M-V": {"on_each_member's_sign": {"agree": 3, "disagree": 0}, "on_each_pair's_order": {"agree": 3, "disagree": 0}, "mean_difference": 17.7, "mean_absolute_difference_as_percent_of_the_mean_size": 9.4, "mean_absolute_difference_in_changes_between_members_as_percent_of_their_mean_size": 7.7}}}, {"quantity": "the length of the bond that breaks, in Å", "methods_and_checks": ["Relaxed in PBE0-D3(BJ), in the DFT code. On 33 measured gas-phase bond lengths, PBE0-D3(BJ) is off by a mean of 0.009 Å (0.5%), and passes the marks that were set beforehand."], "members": [{"member": "CoCp(CO)(NMe3)", "PBE0-D3(BJ)": 1.782}, {"member": "RhCp(CO)(NMe3)", "PBE0-D3(BJ)": 1.804}, {"member": "IrCp(CO)(NMe3)", "PBE0-D3(BJ)": 1.802}]}]}